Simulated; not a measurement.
{"formula": "TaNiRhZn", "space_group": "F-43m", "property": "optical response and colour of a metal", "method": {"name": "r²SCAN", "program": "dft", "known_error": "In our tests on 21 metals, its reflectance near 633 nm missed the measured one by 4 percentage points in the median, but by 19 to 28 in copper, TiN and AuAl₂, and in an earlier test by 38 in VN."}, "notes": ["The spectrum is that of independent particles, without local fields or spin–orbit coupling. The free electrons' damping isn't calculated, but taken as 0.1 eV. The transitions between bands are smeared by 0.1 eV, and their lifetimes, which would smooth peaks and dips, are left out.", "A reflectance is a flat surface's at normal incidence, and the colour is that of its mirror reflection in daylight. They and ε are means over polarisations. The film is free-standing and has that mean ε, and the sunlight is AM1.5G. The sphere is far smaller than the wavelength, and a value for a range is a mean over photon energy. The dip is the lowest clear local minimum from 390 to 750 nm, and its place is only rough.", "These are the figures of the magnetic order that is given, and can change much with that order. The plasma energy and colour can be far off if the moments are false. Its magnetic order, with its orbitals, has less symmetry than the structure, and so adds to any difference between polarisations. Domains, or warmth, would average that part out.", "The remaining notes are on the crystal's structure and ground state.", "r²SCAN can give a metal moments that are too large, or that the real one lacks, and can choose the wrong order."], "values": {"unscreened_plasma_energy_of_free_electrons_eV": null, "lowest_plasmon_eV": null, "interband_onset_eV": null, "reflectance_percent": {"450 nm": 54, "550 nm": 50, "633 nm": 49, "650 nm": 49}, "permittivity_at_633_nm": {"ε1": 12, "ε2": 20}, "dip_in_reflectance": {"wavelength_nm": 510, "reflectance_percent": 46}, "interband_ε2": {"0.5 eV": 145, "0.75 eV": 65, "1 eV": 38, "1.25 eV": 15, "1.5 eV": 16, "2 eV": 21, "3 eV": 19, "5 eV": 9.8}, "colour_CIELAB": {"L*": 76, "a*": 2, "b*": -3, "C*": 4}, "sunlight_absorbed_by_an_opaque_piece_percent": 46, "daylight_through_a_10_nm_film_percent": 21, "absorption_of_a_small_sphere_in_water_um2_per_um3": {"400 to 700 nm": 9.6, "700 to 1350 nm": 5.6}, "mean_interband_ε2_from_800_to_2500_nm": 47}, "structure": {"cell": {"a": 6.053}, "sites": [["Ta", "4a", 0, 0, 0], ["Ni", "4c", 0.25, 0.25, 0.25], ["Rh", "4d", 0.75, 0.75, 0.75], ["Zn", "4b", 0.5, 0.5, 0.5]], "relaxed_in": "r²SCAN", "starting_structure": "a calculated one from the Open Quantum Materials Database"}, "ground_state": {"method": "r²SCAN", "program": "dft", "energy_above_hull_meV_per_atom": 84, "magnetic_order": "antiferromagnetic"}, "notes_on_the_results": {"notes": ["In this method it is a semimetal, whose few free carriers depend on how the Fermi level is smeared. Their plasma energy comes out about 1.1 eV (1.2 at 38° from a, 1.2 at 38° from b and 1.1 at 55° from a), which is too rough to count as a value, and the plasmon gets none either.", "Up to 8 eV, the mean ε₂ of the transitions between bands has local peaks of 150 at 0.5 eV and 25 at 2.7 eV. It is already over 1 at 0.3 eV, the lowest energy that is looked at, so no onset is given.", "Between 0.5 and 5 eV, a small sphere of it in water absorbs with its most prominent peak at 1.25 eV, where its cross-section for each volume is 8.8 μm² per μm³ and ε is −0.60 + 14i for the polarisation that absorbs most. By 5 eV that cross-section has risen further, to 53. The sphere's plasmon needs ε₁ near −3.5 and a small ε₂."]}, "run_times": {"this_property": ["r²SCAN single point with independent-particle optics (8 atoms, 2,048 k-points, 125 bands, k·p interpolation between the k-points, spin-polarised): 3.3 min on 16 vCPUs (Intel Xeon)."]}}